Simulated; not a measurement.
{"formula": "Co3Ga", "space_group": "Immm", "property": "Bader charges", "method": {"name": "r²SCAN, with Bader's analysis of the density", "program": "our DFT code", "known_error": "In our tests on over 100 crystals, our DFT code's and VASP's mean charges of an element differed by 0.01 e in the median, and by about 0.3 e at most, in perchlorates, where our DFT code's match a calculation with all the electrons."}, "notes": ["Sites are numbered by element in the order of the structure's list, and are given only where an element's atoms differ by 0.05 e or more.", "A Bader charge is not an oxidation state: in a salt it's usually smaller, and in an alloy it also counts how the atoms share the space.", "Our own script averages the atoms' charges, and gives any maximum of the density on a bond between two like atoms of a non-metal or metalloid to those atoms.", "Electrons between the atoms, as in an electride, count as an atom's unless the density has a maximum there.", "The remaining notes are on the crystal's structure and ground state.", "r²SCAN puts the magnetic metals Cr, Fe and Co too low in energy beside many of their compounds, so one that has been made can seem unstable, most of all where that element is among its competing phases.", "r²SCAN can give a metal moments that are too large, or that the real one lacks, and can choose the wrong order."], "structure": {"cell": {"a": 2.897, "b": 3.969, "c": 8.017}, "sites": [["Co", "2a", 0, 0, 0], ["Co", "4j", 0.5, 0, 0.2442], ["Ga", "2c", 0.5, 0.5, 0]], "relaxed_in": "r²SCAN", "starting_structure": "a calculated one from the Alexandria database"}, "values": {"mean_charges_e": {"Co": -0.07, "Ga": 0.21}, "charges_of_unlike_sites_e": {"Co1": -0.15, "Co2": -0.03}, "mean_basin_volumes_Å3": {"Co": 11.4, "Ga": 11.8}}, "ground_state": {"method": "r²SCAN", "program": "our DFT code", "energy_above_hull_meV_per_atom": 9, "magnetic_order": "ferromagnetic"}, "notes_on_the_results": {"notes": ["The remaining notes are on the crystal's structure and ground state.", "The crystal's relaxation began in space group Imm2 with 4 atoms in the primitive cell, and ended within 0.03 Å of the higher symmetry of space group Immm."]}, "run_times": {"this_property": ["Our DFT code, r²SCAN single point with Bader charges (4 atoms, 5,184 k-points, spin-polarised): 38 s on 16 vCPUs (AMD EPYC)."]}}